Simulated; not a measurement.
{"what": "Decomposition of Al(CH3)2I in the gas", "formula": "AlC2H6I", "about": "The first step by which one uncharged molecule falls into two, in the gas, which competes with atomic layer deposition. Routes of several steps, chains of radicals, reactions between molecules and those on surfaces weren't searched, and any of them can be far faster. The molecule is a precursor, a co-reactant or a possible by-product of a cycle that deposits a conductor, and may never have been made. Formulas show which atoms are joined, and no multiple bonds.", "method": {"program": "The DFT code, in Gaussian basis sets, with all electrons and scalar relativity (X2C), but for the values that are marked as in plane waves.", "search": "The learned potential OrbMol-v2 searched each species' shapes, conformers and spins. It also ranked the breaking of every bond outside a ring, and the usual eliminations, in which an atom or group moves through a ring of up to six to another that then leaves. It sought the saddles of up to six with low products. DFT followed the loss of each ligand from a metal, and what the potential found likeliest of the rest. Retro-ene steps, those that break two bonds of a ring, and most within one alkyl group weren't searched.", "structures": "The lowest few forms of each low spin, and the saddles, were relaxed in PBE0-D3(BJ), which also gave the harmonic vibrations. That used x2c-TZVPPall on C and H, and the energies' basis on other atoms.", "energies": "Single points on those structures, each with a search for lower electronic states, in x2c-TZVPPall (quadruple zeta from K on) with added diffuse functions, and with no counterpoise correction. Open shells are unrestricted, and so is a singlet where that lowers it. Each species has the spin that is lowest in ωB97M-V, which is the main method, and a saddle has the molecule's. ωB97M(2) is a double hybrid, which can fail badly for a partly filled d shell.", "CCSD(T)": "On restricted Hartree–Fock orbitals, in x2c-TZVPPall, plus MP2's change on going to x2c-QZVPPall with added diffuse functions. Hf to Hg instead have cc-pwCVTZ-PP and cc-pwCVQZ-PP, with core potentials. The valence is correlated, with any shells just under it. It isn't extrapolated to a complete basis.", "plane_waves": "Four functionals that are used on metals' surfaces are shown for comparison, and enter no rate. They are PAW single points on the same structures and spins, with 10 Å or more between periodic images, and cutoffs centred on 510 or 570 eV. RPBE has no dispersion, and optB88-vdW is close kin to rev-vdW-DF2, so their agreement shows little.", "thermal_terms": "An ideal gas of rigid rotors with unscaled harmonic vibrations, in one conformer. The entropy of modes under about 100 cm⁻¹ is damped by Grimme's formula. All the methods share these terms, and the spin–orbit shift.", "charges_and_bond_orders": "Intrinsic charges come from the DFT code's own form of intrinsic atomic orbitals, and bond orders are Wiberg–Mayer indices in similar orbitals.", "rates": "A channel with a saddle has transition-state theory's rate, with no tunnelling. One without is a rough ceiling, as no path was calculated: the equilibrium constant, times the rate at which its products would rejoin at every collision of hard spheres 5 Å across. That ceiling and kT/h cap every channel. A barrier to rejoining, a change of spin or the need to line up can make the real rate lower by powers of ten. Each is then slowed to 100 Pa of N2 by Lindemann and Hinshelwood's formula, with strong collisions and harmonic states. They're forward rates alone, and an error of 10 kJ/mol changes one 8-fold at 300 °C. The shared entropies' error can be tenfold too, and isn't in the spread."}, "check_against_measurements": "On 36 measured main-group bond enthalpies (nearly all to H, halogens or alkyls, and none of them to Ga or In), ωB97M-V is off by a mean of 10 kJ/mol (3.1%), and passes the marks that were set beforehand. A check on 9 measured activation energies (of β-hydride elimination from alkyls of B, Al and Ga, and of the decay of SiH4, Si2H6 and GeH4) missed its marks, as only 5 gave a saddle in PBE0. With ωB97M-V added for such saddles, 9 of the same cases give one, and ωB97M-V is off by a mean of 10 kJ/mol (6.3%), and most on Si2H6, whose saddle lies under its products. Its changes between like molecules are 83% off, and too few are clear for a verdict. Those had too few cases like this molecule's fastest channel to check it. Against 5 measured rates of silanes' and aluminium alkyls' eliminations at high pressure, the rates were off by a mean factor of 18.1 in ωB97M-V, 19.8 in PBE0-D3(BJ) and 86.0 in r²SCAN-D4. As free-energy barriers, in ωB97M-V, 8 differences between them of over 0.2 eV (0.68 on average) were 29% off, and 100% had the right sign. So ωB97M-V missed our pass mark (tenfold, with differences under 50% off and 85% right in sign). No transition metal's rate was checked, nor the slowing at low pressure.", "searched": {"starts_of_the_molecule": 20, "channels_ranked_by_the_learned_potential": 7, "saddles_sought": 3, "saddles_that_it_found": 2}, "channels": [{"reaction": "Al(CH3)2I → Al(CH3)I + CH3", "how": "a ligand leaves the metal", "products_less_the_molecule": {"enthalpy_at_298_K_kJ_per_mol": {"ωB97M-V": 349.5, "PBE0-D3(BJ)": 326.5, "r²SCAN-D4": 313.2, "ωB97M(2)": 346.1, "CCSD(T)": 339.4}, "agreement": "They agree on its sign, and span 36 kJ/mol, or 10% of ωB97M-V's.", "the_same_in_plane_waves": {"rev-vdW-DF2": 320.8, "r²SCAN+rVV10": 313.8, "optB88-vdW": 317.8, "RPBE": 298.6}, "spin–orbit_shift_within_those_kJ_per_mol (self-consistent two-component PBE0's)": -0.5, "PBE0-D3(BJ)_entropy_at_298_K_and_1_bar_J_per_mol_K": 152}, "ceiling_on_the_forward_rate_at_300_°C": {"log10_per_s_in_100_Pa_of_N2": {"ωB97M-V": -13.7, "PBE0-D3(BJ)": -11.6, "r²SCAN-D4": -10.4, "ωB97M(2)": -13.4, "CCSD(T)": -12.8}, "in_ωB97M-V": {"at_high_pressure": {"log10_per_s": -13.7, "Arrhenius_energy_kJ_per_mol": 350, "log10_of_the_prefactor_per_s": 18.1}, "log10_of_the_share_of_10_Pa_of_this_reactant_that_this_step_alone_would_split_at_equilibrium": -9.9}}}, {"reaction": "Al(CH3)2I → Al(CH3)2 + I", "how": "a ligand leaves the metal", "products_less_the_molecule": {"enthalpy_at_298_K_kJ_per_mol": {"ωB97M-V": 361.0, "PBE0-D3(BJ)": 354.8, "r²SCAN-D4": 353.0, "ωB97M(2)": 366.9, "CCSD(T)": 363.9}, "agreement": "They agree on its sign, and span 14 kJ/mol, or 4% of ωB97M-V's.", "the_same_in_plane_waves": {"rev-vdW-DF2": 344.3, "r²SCAN+rVV10": 354.0, "optB88-vdW": 343.0, "RPBE": 323.3}, "spin–orbit_shift_within_those_kJ_per_mol (self-consistent two-component PBE0's)": -32.2, "PBE0-D3(BJ)_entropy_at_298_K_and_1_bar_J_per_mol_K": 124}, "ceiling_on_the_forward_rate_at_300_°C": {"log10_per_s_in_100_Pa_of_N2": {"ωB97M-V": -16.6, "PBE0-D3(BJ)": -16.0, "r²SCAN-D4": -15.9, "ωB97M(2)": -17.1, "CCSD(T)": -16.8}, "in_ωB97M-V": {"at_high_pressure": {"log10_per_s": -16.6, "Arrhenius_energy_kJ_per_mol": 360, "log10_of_the_prefactor_per_s": 16.2}, "log10_of_the_share_of_10_Pa_of_this_reactant_that_this_step_alone_would_split_at_equilibrium": -11.2}}}, {"reaction": "Al(CH3)2I → Al(CH2)I + CH4", "how": "H moves from C to C through a ring of 4 atoms, and the bond between that C and Al breaks", "products_less_the_molecule": {"enthalpy_at_298_K_kJ_per_mol": {"ωB97M-V": 288.9, "PBE0-D3(BJ)": 286.6, "r²SCAN-D4": 278.8, "ωB97M(2)": 284.6, "CCSD(T)": 271.3}, "agreement": "They agree on its sign, and span 18 kJ/mol, or 6% of ωB97M-V's.", "the_same_in_plane_waves": {"rev-vdW-DF2": 257.4, "r²SCAN+rVV10": 280.7, "optB88-vdW": 258.4, "RPBE": 243.3}, "spin–orbit_shift_within_those_kJ_per_mol (self-consistent two-component PBE0's)": -0.5, "PBE0-D3(BJ)_entropy_at_298_K_and_1_bar_J_per_mol_K": 127}, "saddle": {"notes": "It's the lowest of 16 tries with the learned potential, refined in PBE0-D3(BJ). It was followed downhill to both sides in PBE0-D3(BJ).", "over_the_molecule": {"enthalpy_at_298_K_kJ_per_mol": {"ωB97M-V": 339.7, "PBE0-D3(BJ)": 321.7, "r²SCAN-D4": 313.4, "ωB97M(2)": 341.3, "CCSD(T)": 333.1}, "agreement": "They agree on its sign, and span 28 kJ/mol, or 8% of ωB97M-V's.", "the_same_in_plane_waves": {"rev-vdW-DF2": 298.4, "r²SCAN+rVV10": 312.8, "optB88-vdW": 304.1, "RPBE": 302.7}, "spin–orbit_shift_within_those_kJ_per_mol (self-consistent two-component PBE0's)": -0.2, "PBE0-D3(BJ)_entropy_at_298_K_and_1_bar_J_per_mol_K": -7}, "in_PBE0-D3(BJ)": {"imaginary_wavenumber_cm⁻¹": 1268, "breaking": [{"bond": "C–H", "length_Å": 1.67, "PBE0_order": 0.27}, {"bond": "Al–C", "length_Å": 2.18, "PBE0_order": 0.36}], "forming": [{"bond": "C–H", "length_Å": 1.335, "PBE0_order": 0.49}], "atoms_Å": "Al 0.000 0.000 0.000; C 2.058 0.630 -0.347; H 2.539 0.246 0.554; H 2.197 -0.069 -1.175; H 2.600 1.538 -0.628; C -0.508 1.715 0.407; H -1.483 2.181 0.277; H 0.978 1.413 -0.290; H 0.024 2.141 1.262; I -0.501 -2.020 -1.349"}}, "forward_rate_at_300_°C": {"log10_per_s_in_100_Pa_of_N2": {"ωB97M-V": -18.1, "PBE0-D3(BJ)": -16.5, "r²SCAN-D4": -15.7, "ωB97M(2)": -18.3, "CCSD(T)": -17.5}, "in_ωB97M-V": {"at_high_pressure": {"log10_per_s": -18.1, "Arrhenius_energy_kJ_per_mol": 346, "log10_of_the_prefactor_per_s": 13.4}, "log10_of_the_share_of_10_Pa_of_this_reactant_that_this_step_alone_would_split_at_equilibrium": -7.7}}}, {"reaction": "Al(CH3)2I → Al(CH3) + CH3I", "how": "an elimination", "products_less_the_molecule": {"enthalpy_at_298_K_kJ_per_mol": {"ωB97M-V": 311.7, "PBE0-D3(BJ)": 320.4, "r²SCAN-D4": 336.5, "ωB97M(2)": 313.1, "CCSD(T)": 310.3}, "agreement": "They agree on its sign, and span 26 kJ/mol, or 8% of ωB97M-V's.", "the_same_in_plane_waves": {"rev-vdW-DF2": 293.6, "r²SCAN+rVV10": 336.5, "optB88-vdW": 295.9, "RPBE": 286.0}, "spin–orbit_shift_within_those_kJ_per_mol (self-consistent two-component PBE0's)": -1.1, "PBE0-D3(BJ)_entropy_at_298_K_and_1_bar_J_per_mol_K": 126}, "saddle": "In 48 tries the learned potential found no saddle that joins these, which doesn't show that there is none. It has no rate."}], "these_channels_together": {"conditions": "10 Pa of the vapour in 100 Pa of N2. In ωB97M-V at 300 °C the fastest is Al(CH3)2I → Al(CH3)I + CH3, which has only a ceiling. It's for single molecules, with no oligomer counted.", "fastest_of_them_at_300_°C": "the same in every method", "log10_of_the_ceiling_on_the_forward_rate_per_s": {"100 °C": {"ωB97M-V": -30.8, "PBE0-D3(BJ)": -27.6, "r²SCAN-D4": -25.8, "ωB97M(2)": -30.4, "CCSD(T)": -29.4}, "200 °C": {"ωB97M-V": -20.5, "PBE0-D3(BJ)": -17.9, "r²SCAN-D4": -16.5, "ωB97M(2)": -20.1, "CCSD(T)": -19.4}, "300 °C": {"ωB97M-V": -13.7, "PBE0-D3(BJ)": -11.6, "r²SCAN-D4": -10.4, "ωB97M(2)": -13.4, "CCSD(T)": -12.8}, "400 °C": {"ωB97M-V": -9.0, "PBE0-D3(BJ)": -7.2, "r²SCAN-D4": -6.2, "ωB97M(2)": -8.8, "CCSD(T)": -8.2}}, "spread_across_methods_in_powers_of_ten": {"100 °C": 5.1, "200 °C": 4.0, "300 °C": 3.3, "400 °C": 2.8}, "°C_at_which_the_ceiling_on_the_forward_rate_reaches_0.01_per_s": {"ωB97M-V": 640, "PBE0-D3(BJ)": 580, "r²SCAN-D4": 545, "ωB97M(2)": 630, "CCSD(T)": 615}, "°C_at_which_Al(CH3)2I → Al(CH3)I + CH3_alone_would_split_1%_of_10_Pa_of_its_reactant_at_equilibrium": {"ωB97M-V": "over 800", "PBE0-D3(BJ)": 780, "r²SCAN-D4": 735, "ωB97M(2)": "over 800", "CCSD(T)": "over 800"}}, "species": [{"species": "Al(CH3)2I", "spin_in_ωB97M-V": "singlet", "in_PBE0-D3(BJ)": {"ligands": [{"ligand": "CH3", "count": 2, "distances_Å": {"Al–C": [1.943]}, "summed_bond_order": 0.84, "intrinsic_charge_e": -0.36}, {"ligand": "I", "count": 1, "distances_Å": {"Al–I": [2.497]}, "summed_bond_order": 1.08, "intrinsic_charge_e": -0.25}], "centre's_charge_e": {"intrinsic": 0.97, "Bader": 2.25}, "dipole_moment_D": 2.19, "highest_filled_level_eV": -7.33, "orbital_gap_eV": 6.35, "zero_point_energy_kJ_per_mol": 188.6, "entropy_at_298_K_J_per_mol_K": 368, "atoms_Å": "Al 0.000 0.000 0.000; C 1.936 -0.064 -0.145; H 2.345 -0.804 0.550; H 2.239 -0.379 -1.147; H 2.404 0.899 0.071; C -1.079 1.505 0.586; H -1.891 1.181 1.240; H -1.545 1.991 -0.277; H -0.487 2.259 1.109; I -1.231 -2.070 -0.658"}}, {"species": "Al(CH3)I", "spin_in_ωB97M-V": "doublet", "in_PBE0-D3(BJ)": {"ligands": [{"ligand": "CH3", "count": 1, "distances_Å": {"Al–C": [1.963]}, "summed_bond_order": 0.88, "intrinsic_charge_e": -0.34}, {"ligand": "I", "count": 1, "distances_Å": {"Al–I": [2.511]}, "summed_bond_order": 1.15, "intrinsic_charge_e": -0.22}], "centre's_charge_e": {"intrinsic": 0.56, "Bader": 1.45}, "atoms_Å": "Al 0.000 0.000 0.000; C -0.707 -0.565 1.742; H 0.005 -0.428 2.556; H -0.984 -1.622 1.685; H -1.613 0.008 1.961; I -1.545 -0.248 -1.964"}}, {"species": "CH3", "spin_in_ωB97M-V": "doublet", "in_PBE0-D3(BJ)": {"bond_lengths_Å": {"C–H": [1.08]}, "atoms_Å": "C 0.000 0.000 0.000; H 0.208 0.568 0.894; H -0.318 -1.029 0.076; H 0.110 0.460 -0.970"}}, {"species": "Al(CH3)2", "spin_in_ωB97M-V": "doublet", "in_PBE0-D3(BJ)": {"ligands": [{"ligand": "CH3", "count": 2, "distances_Å": {"Al–C": [1.969]}, "summed_bond_order": 0.87, "intrinsic_charge_e": -0.38}], "centre's_charge_e": {"intrinsic": 0.76, "Bader": 1.49}, "atoms_Å": "Al 0.000 0.000 0.000; C 1.022 0.867 -1.443; H 1.653 1.657 -1.020; H 1.660 0.190 -2.011; H 0.329 1.350 -2.141; C -1.183 1.140 1.086; H -1.712 0.611 1.879; H -0.596 1.945 1.544; H -1.927 1.615 0.437"}}, {"species": "I", "spin_in_ωB97M-V": "doublet"}, {"species": "Al(CH2)I", "spin_in_ωB97M-V": "singlet", "in_PBE0-D3(BJ)": {"ligands": [{"ligand": "CH2", "count": 1, "distances_Å": {"Al–C": [1.807]}, "summed_bond_order": 1.73, "intrinsic_charge_e": -0.55}, {"ligand": "I", "count": 1, "distances_Å": {"Al–I": [2.448]}, "summed_bond_order": 1.2, "intrinsic_charge_e": -0.13}], "centre's_charge_e": {"intrinsic": 0.67, "Bader": 1.85}, "atoms_Å": "Al 0.000 0.000 0.000; C -1.767 -0.065 0.373; H -2.167 -1.027 0.690; H -2.180 0.769 0.941; I 1.980 0.213 -1.424"}}, {"species": "CH4", "spin_in_ωB97M-V": "singlet", "in_PBE0-D3(BJ)": {"bond_lengths_Å": {"C–H": [1.09]}, "atoms_Å": "C 0.000 0.000 0.000; H 0.445 -0.873 -0.475; H -1.022 0.125 -0.354; H -0.004 -0.137 1.080; H 0.582 0.885 -0.251"}}, {"species": "Al(CH3)", "spin_in_ωB97M-V": "singlet", "in_PBE0-D3(BJ)": {"ligands": [{"ligand": "CH3", "count": 1, "distances_Å": {"Al–C": [1.987]}, "summed_bond_order": 0.87, "intrinsic_charge_e": -0.43}], "centre's_charge_e": {"intrinsic": 0.43, "Bader": 0.8}, "atoms_Å": "Al 0.000 0.000 0.000; C 0.230 0.130 -1.970; H 0.408 -0.853 -2.424; H -0.657 0.555 -2.455; H 1.081 0.768 -2.239"}}, {"species": "CH3I", "spin_in_ωB97M-V": "singlet", "in_PBE0-D3(BJ)": {"bond_lengths_Å": {"C–H": [1.08], "C–I": [2.13]}, "atoms_Å": "C 0.000 0.000 0.000; H 0.431 0.992 0.086; H -1.000 0.042 -0.417; H 0.640 -0.656 -0.580; I -0.151 -0.813 1.962"}}], "relaxed_again_in_plane_waves": {"method": "From the same search, relaxed in rev-vdW-DF2 with the spin held, and with vibrations by finite differences. Its entropy is harmonic, at 1 bar, with softer modes raised to 50 cm⁻¹.", "species": [{"species": "Al(CH3)2I", "in_rev-vdW-DF2": {"spin": "singlet", "entropy_at_298_K_J_per_mol_K": 378, "wavenumbers_cm⁻¹_(imaginary_as_negative)": "-38 -31 126 143 161 299 554 570 624 673 699 725 1185 1187 1397 1398 1401 1405 2936 2938 3005 3008 3023 3025"}}]}, "run_times": ["search over shapes, conformers and spins, with the learned potential OrbMol-v2, 8 runs (4 to 10 atoms): 12 to 23 s each on 4 vCPUs (AMD EPYC, Intel Xeon).", "rev-vdW-DF2 relaxations and vibrations in plane waves, in the DFT code (10 atoms): 591 s on 8 vCPUs (AMD EPYC).", "single points in four functionals in plane waves, in the DFT code, 11 runs (1 to 10 atoms): 61 to 316 s each on 8 vCPUs (AMD EPYC).", "PBE0-D3(BJ) relaxations and vibrations, in the DFT code, 9 runs (1 to 10 atoms): 8 to 246 s each on 4 vCPUs (AMD EPYC).", "single points in four functionals, with PBE0's charges and bond orders, in the DFT code, 10 runs (1 to 10 atoms): 8 to 93 s each on 4 vCPUs (AMD EPYC).", "survey of the ways to fall apart, with the learned potential OrbMol-v2 (10 atoms): 23 s on 4 vCPUs (Intel Xeon).", "PBE0 single points without and with spin–orbit coupling, in the DFT code, 10 runs (1 to 10 atoms): 3 to 39 s each on 4 vCPUs (AMD EPYC).", "CCSD(T) in a triple-zeta basis, and MP2 in a quadruple-zeta one, in the DFT code, 2 runs (10 atoms): 19 to 30 s each on 16 vCPUs (AMD EPYC).", "CCSD(T) in a triple-zeta basis, and MP2 in a quadruple-zeta one, in the DFT code, 4 runs (5 to 9 atoms): 8 to 44 s each on 8 vCPUs (AMD EPYC).", "CCSD(T) in a triple-zeta basis, and MP2 in a quadruple-zeta one, in the DFT code, 4 runs (1 to 5 atoms): 4 to 7 s each on 4 vCPUs (AMD EPYC).", "search for a saddle point, with the learned potential OrbMol-v2, 3 runs (10 atoms): 89 to 207 s each on 4 vCPUs (AMD EPYC, Intel Xeon).", "PBE0-D3(BJ) saddle search and vibrations, in the DFT code (10 atoms): 266 s on 4 vCPUs (AMD EPYC)."]}